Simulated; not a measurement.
{"formula": "ScHfWO6", "space_group": "P4_2nm", "property": "Bader charges", "method": {"name": "r²SCAN+U (U = 3 eV on W), with Bader's analysis of the density", "program": "our DFT code", "known_error": "In our tests on over 100 crystals, our DFT code's and VASP's mean charges of an element differed by 0.01 e in the median, and by about 0.3 e at most, in perchlorates, where our DFT code's match a calculation with all the electrons."}, "notes": ["A Bader charge is not an oxidation state: in a salt it's usually smaller, and in an alloy it also counts how the atoms share the space.", "Our own script averages the atoms' charges, and gives any maximum of the density on a bond between two like atoms of a non-metal or metalloid to those atoms.", "The values leave out spin–orbit coupling.", "The remaining notes are on the crystal's structure and ground state.", "The gap in r²SCAN+U may be too narrow, but a U on Mo or W can also open a gap in a crystal that is really a metal.", "The magnetic orders were compared without spin–orbit coupling, which is strong on W, and can change which is lowest.", "r²SCAN+U can choose the wrong magnetic order, or give one to a crystal that really has none.", "A U can give moments to a compound with one d electron that really has none, as it does the metal SrVO₃, and VO₂, whose ions really pair."], "structure": {"cell": {"a": 4.743, "c": 9.585}, "sites": [["Sc", "2a", 0, 0, 0], ["Hf", "2a", 0, 0, 0.3393], ["W", "2a", 0, 0, 0.67], ["O", "4c", 0.1912, 0.1912, 0.5079], ["O", "4c", 0.1934, 0.1934, 0.8303], ["O", "4c", 0.2123, 0.2123, 0.1732]], "relaxed_in": "r²SCAN+U (U = 3 eV on W)", "starting_structure": "a calculated one from the Alexandria database"}, "values": {"mean_charges_e": {"Sc": 2.15, "Hf": 2.75, "W": 2.92, "O": -1.3}, "mean_basin_volumes_Å3": {"Sc": 8.4, "Hf": 10.0, "W": 9.8, "O": 13.3}}, "ground_state": {"method": "r²SCAN+U", "program": "our DFT code", "energy_above_hull_meV_per_atom": 33, "magnetic_order": "antiferromagnetic"}, "run_times": {"this_property": ["Our DFT code, r²SCAN+U single point with Bader charges (36 atoms, 96 k-points, spin-polarised): 3.2 min on 16 vCPUs (AMD EPYC)."]}}